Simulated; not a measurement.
{"formula": "RbI", "space_group": "Fm-3m", "property": "relaxed structure and ground state", "method": {"name": "LDA", "program": "dft", "in_general": "The crystal is relaxed with density functional theory in a plane-wave PAW code, using LDA, the local density approximation, with spin. DFT starts from a learned potential's guess (PET-MAD or PET-OMat) where that lies near the starting structure, and from the starting structure too where the guess goes far. A few collinear magnetic orders are tried wherever a moment survives, and the relaxation keeps the starting symmetry unless such an order lowers it. All this is at 0 K, for perfectly ordered crystals, without zero-point energy, spin–orbit coupling, a Hubbard U or long-range dispersion forces.", "caveats": ["Spin–orbit coupling, which is left out, may narrow this gap. In our tests on 207 iodides, pooled over methods from PBE and r²SCAN to hybrids and G₀W₀, it took 0.2 eV off the gap in the median, and up to 0.5.", "Its PAW files were made for PBE, and in tests two programs' LDA formation energies typically differed by 0.01 eV per atom, and by 0.02 in oxides."]}, "values": {"volume_Å3_per_atom": 44.84, "density_g_per_cm3": 3.93, "formation_energy_eV_per_atom": -1.5, "band_gap_eV": 3.74, "least_direct_gap_eV": 3.74, "magnetic_order": "none"}, "structure": {"cell": {"a": 7.105}, "sites": [["Rb", "4a", 0, 0, 0], ["I", "4b", 0.5, 0.5, 0.5]], "relaxed_in": "LDA", "starting_structure": "a measured one from the Crystallography Open Database", "before_relaxation": {"space_group": "Fm-3m", "cell": {"a": 7.329}, "sites": [["Rb", "4a", 0, 0, 0], ["I", "4b", 0.5, 0.5, 0.5]]}}, "measured": ["Measured at an unlisted temperature: a = 7.342 Å (Wyckoff, Crystal Structures, volume 1, 1963; COD 9008710). The relaxed volume is 9.4% smaller.", "The calculation began from the structure of COD 9009738 (the Crystallography Open Database).", "That cell is probably in kX units, and so 0.2% too short, which makes its volume 0.6% too small."], "notes_on_the_results": {"notes": ["Relaxed RbI: space group Fm-3m, 2 atoms in the primitive cell, 44.84 Å³ per atom, 3.93 g/cm³", "Neighbours: Rb has 6 I at 3.55 Å [RbI₆ octahedron]. I has 6 Rb at 3.55 Å.", "Formation energy: −1.500 eV per atom, from bcc Rb (space group Im-3m) and solid I₂ (space group Cmce).", "Magnetism: no moments survive from a start with parallel spins.", "Band gap (LDA): 3.74 eV, direct, at Γ. Spin–orbit coupling, which is left out, may narrow this gap. In our tests on 207 iodides, pooled over methods from PBE and r²SCAN to hybrids and G₀W₀, it took 0.2 eV off the gap in the median, and up to 0.5."]}, "run_times": {"this_calculation": ["LDA single point (2 atoms, 5×5×5 k-mesh, spin-polarised): 4 s on 4 vCPUs (Intel Xeon).", "LDA relaxation, 2 runs (2 atoms): 11 s (432 k-points, 2 steps) and 12 s (5×5×5 k-mesh, 6 steps) on 4 vCPUs (Intel Xeon).", "LDA single point with band energies, 2 runs (2 atoms, 5×5×5 k-mesh): 1 s (bands at 2 k-points) and 7 s (bands at 29 k-points) on 4 vCPUs (Intel Xeon).", "Together these used 2.3 vCPU-minutes."]}}